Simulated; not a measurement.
{"formula": "Na3PaCl7", "space_group": "Cm", "property": "Bader charges", "method": {"name": "r²SCAN+rVV10, with Bader's analysis of the density", "program": "our DFT code", "known_error": "In our tests on over 100 crystals, our DFT code's and VASP's mean charges of an element differed by 0.01 e in the median, and by about 0.3 e at most, in perchlorates, where our DFT code's match a calculation with all the electrons."}, "notes": ["Sites are numbered by element in the order of the structure's list, and are given only where an element's atoms differ by 0.05 e or more.", "A Bader charge is not an oxidation state: in a salt it's usually smaller, and in an alloy it also counts how the atoms share the space.", "Our own script averages the atoms' charges, and gives any maximum of the density on a bond between two like atoms of a non-metal or metalloid to those atoms.", "The values leave out spin–orbit coupling.", "The remaining notes are on the crystal's structure and ground state.", "Few compounds of Pa have been made, so a missing competing phase is likelier than usual.", "A partly filled 5f shell has several states in r²SCAN, and a calculation can end in one that is up to 0.1 eV per atom above the lowest, with another gap and another ranking of the magnetic orders.", "r²SCAN puts the filled 5f levels of protactinium too high and the empty ones too low, so the real gap may be much wider than r²SCAN's, as it was by 1.5 to 2 eV in our tests of three dioxides.", "With spin–orbit coupling a gap in r²SCAN+rVV10 is usually too narrow, so it needn't be nearer the real one than the gap without.", "r²SCAN+rVV10 can choose the wrong magnetic order, or give one to a crystal that really has none."], "caution": "The crystal's structure or ground state is in some doubt; see the notes after the results.", "structure": {"cell": {"a": 8.557, "b": 10.499, "c": 6.945, "beta": 114.64}, "sites": [["Na", "2a", 0, 0, 0], ["Na", "4b", 0.0669, 0.2537, 0.6012], ["Pa", "2a", 0.4966, 0, 0.0598], ["Cl", "2a", 0.1576, 0, 0.7309], ["Cl", "2a", 0.327, 0, 0.303], ["Cl", "2a", 0.6535, 0, 0.7997], ["Cl", "4b", 0.2287, 0.3414, 0.3448], ["Cl", "4b", 0.418, 0.2437, 0.8957]], "relaxed_in": "r²SCAN+rVV10", "starting_structure": "a calculated one from the Alexandria database"}, "values": {"mean_charges_e": {"Na": 0.89, "Pa": 2.52, "Cl": -0.74}, "charges_of_unlike_sites_e": {"Cl1": -0.78, "Cl2": -0.71, "Cl3": -0.73, "Cl4": -0.73, "Cl5": -0.76}, "mean_basin_volumes_Å3": {"Na": 9.7, "Pa": 19.1, "Cl": 32.8}}, "ground_state": {"method": "r²SCAN+rVV10", "program": "our DFT code", "energy_above_hull_meV_per_atom": 36, "magnetic_order": "ferromagnetic", "kind_of_order_is_decided_in_this_method": false}, "notes_on_the_results": {"notes": ["The remaining notes are on the crystal's structure and ground state.", "The crystal's relaxation moved far from the starting structure.", "The ground state's moments on protactinium are the spins alone, without the orbital moments that spin–orbit coupling brings. The real moments on protactinium, and their order, may be quite different, or they may vanish.", "The magnetic order is undecided, since the lowest states are too close to rank with confidence."]}, "run_times": {"this_property": ["Our DFT code, r²SCAN+rVV10 single point with Bader charges (11 atoms, 144 k-points, spin-polarised): 68 s on 16 vCPUs (Intel Xeon)."]}}